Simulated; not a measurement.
{"formula": "PdF3", "space_group": "P321", "property": "magnetic ground state among collinear orders", "method": {"name": "r²SCAN", "program": "dft", "known_error": "On oxides and halides that come out as metals without a U in our tests, it told rightly whether a magnet has a net moment or is an antiferromagnet in 25 of 44, and gave moments to 32 of 38 that have no magnetic order. Its competing phases and elements may have used one too. Put on one zero, their energies agreed within 0.13 meV per atom in nine of ten, but about one magnetic run in fifty ended in another state."}, "notes": ["The moments are spins alone, and a site's is that within a sphere whose radius is about 0.4 of its atom's shortest bond.", "A label such as Pd1 counts that element's sites, in the structure's order.", "A real form can lie above another if it is made at high pressure or temperature. DFT can also misrank two forms, as r²SCAN puts rutile above anatase, and hcp Co above bcc.", "Without a U, r²SCAN can turn an insulating oxide or halide with moments into a metal.", "r²SCAN can give a metal moments that are too large, or that the real one lacks, and can choose the wrong order."], "caution": "Some of these results are doubtful; see the notes after them.", "structure": {"cell": {"a": 5.213, "c": 7.256}, "sites": [["Pd", "1a", 0, 0, 0], ["Pd", "2d", "1/3", "2/3", 0.3424], ["F", "3f", 0.6252, 0, 0.5], ["F", "6g", 0.0641, 0.3406, 0.1847]], "relaxed_in": "r²SCAN", "starting_structure": "a calculated one from the Materials Project"}, "values": {"magnetic_order": "ferrimagnetic", "kind_of_order_is_decided_in_this_method": true, "net_moment_μB_per_formula_unit": 0.33, "magnetisation_T": 0.068, "site_moments_μB": {"Pd1": 1.24, "Pd2": -0.26, "F2": 0.03}, "spin_polarisation_at_fermi_level_percent": -100, "whole_band_gap_of_the_insulating_spin_eV": 1.11, "list_of_orders": [{"order": "parallel spins on Pd1 with Pd2 opposed", "energy_meV_per_magnetic_atom": 0}, {"order": "spins opposed in 2/3 of the Pd1–Pd1 pairs at 5.21 Å and all at 7.26 Å", "energy_meV_per_magnetic_atom": 60}, {"order": "spins opposed in 1/3 of the Pd1–Pd1 pairs at 5.21 Å and half at 7.26 Å", "energy_meV_per_magnetic_atom": 61}, {"order": "spins opposed in none of the Pd1–Pd1 pairs at 5.21 Å and all at 7.26 Å", "energy_meV_per_magnetic_atom": 69}]}, "measured": ["Measured on Pd2F6 (LiSbF6 type, R-3): saturation moment per atom 0.225 μB (4.2 K, magnetization vs 1/H).", "Measured on Pd2F6 (phase not stated): saturation moment per atom 0.225 μB (4.2 K)."], "ground_state": {"method": "r²SCAN", "program": "dft", "energy_above_hull_meV_per_atom": 69}, "notes_on_the_results": {"notes": ["By their coarse meshes of k-points, the list's energies can be several meV off.", "The polarisation is averaged over about 0.1 eV, and is negative since it favours the minority spin.", "The crystal lies 69 meV per atom above another structure of this formula, one from our own calculations in space group R-3.", "The pairs that F bridges at over 140° are Pd–F–Pd at 3.78 Å (142°), all parallel; and Pd–F–Pd at 3.90 Å (148°), all opposed.", "This is the lowest state found from 16 collinear starts. The list's distances and energies, per magnetic atom, are from rougher runs with fewer k-points, on the structure relaxed from parallel spins. With the two compared states relaxed and with the full k-points, the best other state of short period whose large spins aren't parallel lies 78 meV per magnetic atom higher. An order that turns over less often, as with two layers up and two down, lies closer to parallel spins, at +32 meV per magnetic atom with the full k-points, but isn't counted as the best other state. The list leaves out further states, from +83 up. The atoms that count as magnetic here are 1/3 of the Pd.", "The Pd ions lie on a symmetry axis and, by a rough count from the net moment, may have their d level partly filled. Uniform strains that split it led to no clearly lower state, but no run started from a Jahn–Teller distortion that alternates from ion to ion. So r²SCAN could have missed a gap that needs such a distortion, or an order of the orbitals or charges.", "It is a half-metal, with its gap in the majority spin."]}}